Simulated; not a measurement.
{"formula": "CaMnGeO4", "space_group": "Pnma", "property": "band gap", "method": {"name": "HSE06, without phonons or spin–orbit coupling", "program": "dft", "known_error": "In our tests on eight chalcogenides of divalent manganese, HSE06 missed the measured gap by 0.3 eV on average, and was about 1 eV too narrow in the one oxide."}, "notes": ["HSE06's band edges were sought on its k-mesh, at points where the ground state's bands lie at or near their edges, and where its own levels pointed to a narrower gap. So a place that symmetry doesn't fix is usually taken from those bands, and is only rough.", "Excitations within a partly filled d shell can absorb light far below this gap.", "Coordinates of k are in the reciprocal axes of the conventional cell.", "The remaining notes are on the crystal's structure and ground state.", "r²SCAN+U can choose the wrong magnetic order, or give one to a crystal that really has none."], "caution": "The crystal's structure or ground state is in some doubt; see the notes after the results.", "structure": {"cell": {"a": 11.311, "b": 6.534, "c": 5.103}, "sites": [["Ca", "4c", 0.2238, 0.25, 0.4885], ["Mn", "4a", 0, 0, 0], ["Ge", "4c", 0.4131, 0.25, 0.9248], ["O", "4c", 0.053, 0.25, 0.7372], ["O", "4c", 0.4148, 0.25, 0.2662], ["O", "8d", 0.1545, 0.5368, 0.2729]], "relaxed_in": "r²SCAN+U (U = 1.7 eV on Mn)", "starting_structure": "a calculated one from the Materials Project"}, "values": {"band_gap_eV": 3.45, "gap_type": "indirect, but nearly direct", "valence_top_at": "near k = (0.01, 0.07, 0.25)", "conduction_bottom_at": "Γ", "least_direct_gap_eV": 3.46, "least_direct_gap_at": "Γ", "sizes_of_the_largest_moments_within_atomic_spheres_μB": {"Mn": 4.29}}, "ground_state": {"method": "r²SCAN+U", "program": "dft", "energy_above_hull_meV_per_atom": 0, "band_gap_eV": 2.45, "magnetic_order": "antiferromagnetic"}, "notes_on_the_results": {"notes": ["The remaining notes are on the crystal's structure and ground state.", "In rougher runs, whose k-points may differ, another magnetic order lies only 1.8 meV per Mn above the one that is given, and has a gap in r²SCAN+U that is about 0.3 eV narrower."]}, "run_times": {"this_property": ["HSE06 single point with band energies (28 atoms, 16 k-points, bands at 5 k-points, spin-polarised): 86 s on 16 vCPUs (AMD EPYC)."]}}